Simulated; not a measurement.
{"property": "core-level binding energies and their shifts (XPS)", "surface": "bare C54-TiSi₂(001)", "species": "MoF6 (molybdenum hexafluoride), after a reaction on the surface. It is split into F4Mo (bonded to the surface's Si and Ti) and 2 × F (bonded to the surface's Ti). Within the adsorbate 2 Mo–F bonds opened.", "structure_from": "r²SCAN+rVV10 in our DFT code relaxed it, after a search with a learned potential. That search was for the whole adsorbate and met this product on the way, so other products may lie lower, and the barrier to it wasn't calculated. In that functional it lies at -7.18 eV from the clean slab and the free adsorbate.", "series": ["Core levels of the products of the adsorption of compounds of Mo on bare C54-TiSi₂(001), changing the ligands", "Core levels of the products of the adsorption of the compounds MF6 on bare C54-TiSi₂(001), changing the central atom M", "Core levels of the products of the adsorption of MoF6 on bare silicides and aluminides, changing the compound"], "slab": "The slab was cut from the bulk crystal, with 4 atomic layers. The lowest 2 are held at the bulk's places. Here its cell has 32 Ti, 64 Si, Mo and 6 F in all, on 1.57 nm², which makes 0.64 of the added species per nm². This four-layer slab takes a slight (2×1) distortion, which is calculated and not a measured one. The clean face is metastable, as a rearranged form of a slab of 96 atoms lies about 1.1 eV lower in r²SCAN+rVV10.", "definition": "A binding energy is the energy that takes one electron out of that atom's core shell, with the other electrons relaxed and the nuclei held, as in the main line of an X-ray photoelectron spectrum (XPS). It counts from the Fermi level. For a shift from a gas, the clean face's work function is added. A shift is this line less the other, so that a positive one is a higher binding energy. Its initial-state part is the change in the depth of the shell's Kohn–Sham level without a hole, and its final-state part is the rest, which is negative where the hole is better screened. Satellites, multiplets and vibrations are left out.", "method": "Plane-wave PAW DFT in VASP 6.6.1, in r²SCAN, RPBE and PBEsol, all on that one structure, with a cutoff of 450 eV, real-space projectors, Gaussian smearing of 0.15 eV, a Γ-centred 3×3 mesh, and the Coulomb kernel cut off across the vacuum. The PAW files are Ti_sv, Si_GW, Mo_sv and F. Each energy is the difference of two self-consistent total energies, with and without the hole (ΔSCF). The hole is spherical and has no spin, and the rest of the core is frozen. The runs have no spin. The electron goes to the Fermi level. Our own classical correction, for a charge and its mirror image with the calculated dipole, takes out the repulsion of the hole's periodic images. Charges are Bader's, from critic2, and count the hole's own. They're only a rough guide to a shift, since a hole makes its atom's basin swell, and the border between two atoms of one element moves easily. So a species' gain of Bader electrons overstates what the hole draws from the slab, most of all where its atom is bonded to the surface. A bond here is a distance within about 0.4 Å of the sum of two covalent radii.", "scale": "The calculation gives only differences, so each functional is made to match one measured line of each element, which no shift depends on: Mo 3d5/2 at 227.9 eV from the Fermi level in molybdenum (as given by the X-Ray Data Booklet); F 1s at 694.31 eV in HF gas (as given by Beach, 1985); Ti 2p3/2 at 453.8 eV from the Fermi level in titanium (as given by the X-Ray Data Booklet); Si 2p3/2 at 107.1 eV in SiH4 gas (our estimate from the 107.3 eV that Ozaki et al., 2016 give for Si 2p, which we take for the doublet's centre).", "known_errors": "Our lab check was on faces of metals, clean and with atoms or small molecules. r²SCAN missed 19 measured shifts of the substrate's own top atoms by 0.07 eV on average, or 20% of their mean size (RPBE by 0.06 eV and PBEsol by 0.06 eV), and by 0.1 at most, and had the right sign in 15 of the 15 of 0.2 eV or more. It missed 34 binding energies by 0.20 eV on average, or 0.05% (RPBE by 0.26 eV and PBEsol by 0.27 eV), and by 0.7 at most. In a change of those from one species or surface to another it missed by 0.29 eV, or 23% of the changes' mean size. That met our own marks. It had no case like this one, with such a species on this sort of substrate, so these values' errors may be larger. A transition metal's own line in a compound is less sure: r²SCAN missed 6 measured shifts of Ti, Cr, Fe and Co between gases by 0.45 eV on average, or 18% (HSE06 by 0.30 eV). The scale of Mo and Ti is set in a metallic crystal, and carries over to other materials less well. On such scales r²SCAN's binding energies of gases were off from measurements by -0.1 to +0.1 eV for Sn, -1.2 to -0.3 eV for Ti, -1.1 to -0.3 eV for Cr, +0.3 to +0.4 eV for Fe and +0.2 to +0.9 eV for Co (at most 0.3%), and no other element was tested. A distance between such a line and another element's has that error too, and shifts between like compounds should be surer. On the molecules by which we chose the PAW files, r²SCAN's shifts differed on average from those of all-electron PySCF, whose whole core relaxes, by 0.17 eV for Mo (3%; 4 molecules; 0.04 eV in the final-state part alone), 0.03 eV for F (3%; 8 molecules; 0.01 eV in the final-state part alone), 0.09 eV for Ti (3%; 3 molecules; 0.10 eV in the final-state part alone) and 0.18 eV for Si (7%; 6 molecules; 0.11 eV in the final-state part alone). In tests on Al, Cu or Ru, a line moved by 0.02 eV on average and 0.07 at most with the holes twice as far apart, at the same coverage (6 holes, in PBEsol); by 0.01 eV on average and 0.02 at most with a finer k-mesh (6 holes, in PBEsol); by 0.04 eV on average and 0.14 at most with a cutoff of 600 eV and exact projectors (6 holes, in r²SCAN). At the top of a tall species the holes' distance moved one by 0.11 eV. No thicker slab of a metal was tested. No shift of a surface species from a free molecule was checked against measurements, and such a one also has the error of the face's vacuum level. The lines are for this coverage, and include the field of the species in the other cells. In three PBEsol tests outside metals, a quarter of the coverage moved a line by 0.14 to 0.37 eV, or 14 to 27% of the species' change to the vacuum level. A line also depends on its structure: bonds 0.02 Å shorter moved one molecule's Hf 4f by 0.22 eV.", "substrate": {"about": "Its own lines are of a hole in a supercell of 108 atoms of the bulk crystal, at the slab's calculated lattice. The scales' crystals have lattices of their own, so even a pure metal's line can differ a little from the one that sets its scale.", "binding_energy_eV": {"Ti 2p3/2": {"r²SCAN": 453.35, "RPBE": 453.39, "PBEsol": 453.36}, "Si 2p3/2": {"r²SCAN": 98.97, "RPBE": 99.08, "PBEsol": 99.16}}, "clean_face's_work_function_eV": {"r²SCAN": 3.76, "RPBE": 3.66, "PBEsol": 3.84}, "work_function_with_the_species_in_r²SCAN_eV": 4.76}, "lines": [{"line": "Mo 3d5/2", "atom": "Mo1", "which_is": "Mo in F4Mo, bonded to 4 F, and to 2 Si of the surface", "atoms_like_it_with_itself": 1, "bond_lengths_ang": {"F": [1.89, 1.89, 2.06, 2.07], "surface Si": [2.49, 2.5]}, "height_over_the_clean_face's_outermost_heavy_atom_ang": 1.9, "binding_energy_eV": {"r²SCAN": 229.07, "RPBE": 229.01, "PBEsol": 229.01}, "shifts": [{"from": "free MoF6's Mo bonded to 6 F", "eV": {"r²SCAN": -10.84, "RPBE": -10.25, "PBEsol": -10.06}, "initial-state_part_in_r²SCAN_eV": -6.1, "final-state_part_in_r²SCAN_eV": -4.74}], "in_r²SCAN": {"bader_charge_without_and_with_the_hole_e": [1.54, 1.12], "species'_gain_of_bader_electrons_with_the_hole": 1.32, "correction_for_the_hole's_images_already_included_eV": 0.0}}, {"line": "F 1s", "atom": "F2", "which_is": "F, bonded to Ti of the surface", "atoms_like_it_with_itself": 2, "bond_lengths_ang": {"surface Ti": [1.79]}, "height_over_the_clean_face's_outermost_heavy_atom_ang": 1.9, "binding_energy_eV": {"r²SCAN": 683.6, "RPBE": 683.57, "PBEsol": 683.68}, "shifts": [{"from": "free MoF6's F bonded to Mo", "eV": {"r²SCAN": -5.78, "RPBE": -5.65, "PBEsol": -5.57}, "initial-state_part_in_r²SCAN_eV": -3.19, "final-state_part_in_r²SCAN_eV": -2.59}], "in_r²SCAN": {"bader_charge_without_and_with_the_hole_e": [-0.66, 0.0], "species'_gain_of_bader_electrons_with_the_hole": 0.42, "correction_for_the_hole's_images_already_included_eV": -0.01}}, {"line": "F 1s", "atom": "F3", "which_is": "F in F4Mo, bonded to Mo, and to Ti of the surface", "atoms_like_it_with_itself": 2, "bond_lengths_ang": {"Mo": [2.07], "surface Ti": [1.98]}, "height_over_the_clean_face's_outermost_heavy_atom_ang": 2.0, "binding_energy_eV": {"r²SCAN": 684.86, "RPBE": 684.79, "PBEsol": 684.93}, "shifts": [{"from": "free MoF6's F bonded to Mo", "eV": {"r²SCAN": -4.52, "RPBE": -4.43, "PBEsol": -4.32}, "initial-state_part_in_r²SCAN_eV": -2.03, "final-state_part_in_r²SCAN_eV": -2.49}], "in_r²SCAN": {"bader_charge_without_and_with_the_hole_e": [-0.71, -0.03], "species'_gain_of_bader_electrons_with_the_hole": 0.62, "correction_for_the_hole's_images_already_included_eV": -0.01}}, {"line": "F 1s", "atom": "F4", "which_is": "F in F4Mo, bonded to Mo", "atoms_like_it_with_itself": 2, "bond_lengths_ang": {"Mo": [1.89]}, "height_over_the_clean_face's_outermost_heavy_atom_ang": 2.6, "binding_energy_eV": {"r²SCAN": 683.74, "RPBE": 683.74, "PBEsol": 683.86}, "shifts": [{"from": "free MoF6's F bonded to Mo", "eV": {"r²SCAN": -5.65, "RPBE": -5.48, "PBEsol": -5.39}, "initial-state_part_in_r²SCAN_eV": -2.82, "final-state_part_in_r²SCAN_eV": -2.83}], "in_r²SCAN": {"bader_charge_without_and_with_the_hole_e": [-0.63, 0.0], "species'_gain_of_bader_electrons_with_the_hole": 0.78, "correction_for_the_hole's_images_already_included_eV": -0.01}}, {"line": "Ti 2p3/2", "atom": "Ti5", "which_is": "surface Ti bonded to 8 Si, and to F of the species", "atoms_like_it_with_itself": 4, "bond_lengths_ang": {"Si": "2.60 to 2.87", "species F": [1.98]}, "height_over_the_clean_face's_outermost_heavy_atom_ang": 0.1, "binding_energy_eV": {"r²SCAN": 454.29, "RPBE": 454.26, "PBEsol": 454.23}, "shifts": [{"from": "the substrate's own line", "eV": {"r²SCAN": 0.94, "RPBE": 0.87, "PBEsol": 0.87}, "initial-state_part_in_r²SCAN_eV": 1.25, "final-state_part_in_r²SCAN_eV": -0.31}], "in_r²SCAN": {"bader_charge_without_and_with_the_hole_e": [1.42, 1.02], "correction_for_the_hole's_images_already_included_eV": 0.0}}, {"line": "Si 2p3/2", "atom": "Si6", "which_is": "surface Si bonded to 2 Si and 4 Ti, and to Mo of the species", "atoms_like_it_with_itself": 2, "bond_lengths_ang": {"Si": [2.43, 2.56], "Ti": [2.51, 2.63, 2.75, 2.81], "species Mo": [2.5]}, "height_over_the_clean_face's_outermost_heavy_atom_ang": -0.1, "binding_energy_eV": {"r²SCAN": 99.12, "RPBE": 99.21, "PBEsol": 99.3}, "shifts": [{"from": "the substrate's own line", "eV": {"r²SCAN": 0.14, "RPBE": 0.13, "PBEsol": 0.15}, "initial-state_part_in_r²SCAN_eV": 0.17, "final-state_part_in_r²SCAN_eV": -0.03}], "in_r²SCAN": {"bader_charge_without_and_with_the_hole_e": [-0.44, -1.07], "correction_for_the_hole's_images_already_included_eV": 0.0}}], "agreement_of_the_functionals": {"shifts_whose_sign_they_agree_on": 6, "shifts_whose_sign_they_disagree_on": 0, "their_mean_span": "0.26 eV, or 5% of the shifts' mean size"}, "clean_face's_top_atoms'_binding_energies_in_r²SCAN_eV": ["Si bonded to 2 Si and 4 Ti, 0.1 Å deep: 99.04", "Ti bonded to 8 Si, 0.1 Å deep: 453.74", "Ti bonded to 10 Si, 2.2 Å deep: 453.35", "Ti bonded to 10 Si, 2.1 Å deep: 453.68", "Si bonded to 2 Si and 5 Ti, 2.2 Å deep: 99.11"], "structure": {"about": "In Å, with z along the outward normal. The atoms with lines are numbered, and the rest of the species and the slab's nearest atoms follow.", "cell_ang": [[12.547, 0.0, 0.0], [-1.763, 12.492, 0.0], [0.0, 0.0, 20.0]], "atoms": ["Mo1 0.00 0.00 0.00", "F2 -2.96 -3.40 0.02", "F3 1.54 -1.37 0.17", "F4 -1.13 -1.35 0.70", "Ti5 1.73 -1.51 -1.79", "Si6 -1.04 -1.04 -2.02", "F -1.54 1.36 0.18", "F 3.02 3.33 0.01", "F 1.14 1.32 0.73", "Ti -2.72 -3.20 -1.75", "Ti 2.77 3.15 -1.75", "Ti -1.70 1.49 -1.79", "Si -1.32 0.27 -4.06", "Si 1.06 1.03 -2.01", "Ti -0.44 -2.38 -4.06", "Si -3.58 -0.71 -1.96", "Si 1.34 -0.29 -4.05", "Si 2.26 -2.86 -4.03", "Si 2.64 -4.11 -1.92", "Si 4.49 -2.22 -1.97", "Si 0.04 -3.82 -1.99", "Si 3.61 0.64 -1.96", "Si -3.15 -1.87 -4.07", "Si -4.40 -5.39 -2.03", "Si 4.44 5.37 -2.03", "Si 1.85 5.69 -1.97", "Ti 4.05 -0.79 -4.05", "Si -1.78 -5.82 -1.93", "Si 5.56 2.44 -2.00", "Si -5.52 -2.49 -2.00", "Si -0.04 3.76 -1.98"]}, "run_times": ["the ground state of a slab in VASP, in PBEsol and then RPBE and then r²SCAN (103 atoms): 3,740 s on 16 vCPUs (AMD EPYC).", "a core hole of a slab in VASP, in PBEsol and then RPBE and then r²SCAN, 6 runs (103 atoms): 2,953 to 8,495 s each on 16 vCPUs (AMD EPYC, Intel Xeon)."]}